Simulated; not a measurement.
{"formula": "CrGeON", "space_group": "Pmc2_1", "property": "magnetocrystalline anisotropy and orbital moments", "method": {"name": "r²SCAN with spin–orbit coupling, in the projected form, by second variation, without the spins' canting", "program": "dft", "known_error": "Our tests hardly cover such a crystal, and so don't give its error. r²SCAN has no unique form for spins that can tilt. On 60 random magnets with small cells, in the DFT code but with older PAW data and coarser k-meshes, the spin–orbit part in its multicollinear form, which we trust less, differed from the projected form's by a median of 21%, and had the other sign for 6."}, "notes": ["The anisotropy is for 0 K, and includes the dipolar energy. We haven't tested the orbital moments against measurements.", "The remaining notes are on the crystal's structure and ground state.", "r²SCAN can choose the wrong magnetic order, or give one to a crystal that really has none."], "caution": "Some of these results are doubtful; see the notes after them.", "structure": {"cell": {"a": 3.028, "b": 7.076, "c": 5.067}, "sites": [["Cr", "2a", 0, 0.0302, 0], ["Ge", "2b", 0.5, 0.3608, 0.3675], ["O", "2b", 0.5, 0.416, 0.7098], ["N", "2a", 0, 0.2245, 0.2941]], "relaxed_in": "r²SCAN", "starting_structure": "a calculated one from the Open Quantum Materials Database"}, "values": {"anisotropy_constant_MJ_per_m3": 0.021, "anisotropy_energy_meV_per_magnetic_atom": 0.007, "easy_axis": "b", "hard_axis": "c", "direction_is_clear_of_the_known_error": false, "orbital_moments_μB": {"spins along b": {"Cr": -0.007}, "spins along a": {"Cr": -0.011}}}, "ground_state": {"method": "r²SCAN", "program": "dft", "energy_above_hull_meV_per_atom": 569, "magnetic_order": "antiferromagnetic"}, "notes_on_the_results": {"notes": ["In the calculated order, spins are opposed in all of the Cr–Cr pairs at 2.57 Å and in all at 3.03 Å. The real crystal's pattern can be another.", "These values may be far off, even in sign, since it is an insulator whose Cr has 4 of one spin's d orbitals, and none of the other's, over 80% full.", "Spin–orbit coupling is added to the collinear state by second variation. In r²SCAN the spin moments within atomic spheres are Cr ±3.01 μB. Without spin–orbit coupling, and on a rough k-mesh, the gap is about 1.0 eV.", "The easiest direction comes out as b. Spins along a cost 0.0070 meV per magnetic atom more, and along c, the hardest, 0.0746. The barrier between the first two is K = 0.0206 MJ/m³, to within about 0.0009 from the k-points and their smearing. K is less than semilocal functionals usually miss by in an insulator, so which direction is easier isn't settled.", "In meV per magnetic atom, the energy along a less that along b is made of −0.045 from spin–orbit coupling in second variation and +0.052 from the dipolar fields between the atoms (without a sample's shape). Half the change in each element's spin–orbit energy is Cr −0.049, Ge +0.003, O +0.001, N +0.000. That splits what two elements cause together equally between them, and would add up to the first part if second order were exact.", "Orbital moments are means over a site's atoms, projected on orthogonalised (Löwdin) atomic orbitals, in second variation, and positive where parallel to the atom's spin.", "The dipolar part is summed over the spin density of the run without spin–orbit coupling. It leaves out each atom's field on itself, taking an atom to be all the points that lie nearest to it. With touching spheres as the atoms, it would be +0.035 meV per magnetic atom, in place of +0.052.", "In its projected form, r²SCAN sees the spin density only along the direction that is being tested, so a tilt of the spins away from that direction has no exchange field. Symmetry lets the spins cant when they lie along some of these directions. The projected form leaves out the energy of that canting, which can exceed the whole anisotropy, and reverse its sign. Second variation in the multicollinear form, which includes canting but can also give an ion a false anisotropy, above all one of spin ½, would make the whole energy along a less that along b +0.0370 meV per magnetic atom, in place of +0.0070.", "The finest k-mesh has 720 points, with a smearing of 0.05 eV. The directions are compared by their free energies at that smearing. The PAW data and the cutoff, of 594 eV, are the defaults of the DFT code.", "The remaining notes are on the crystal's structure and ground state.", "The crystal's relaxation moved far from the starting structure.", "Without a U, the gap in r²SCAN of a compound with moments on an open d shell can be several times too narrow."]}, "run_times": {"this_property": ["r²SCAN single point (16 atoms, 90 k-points, spin-polarised): 25 s on 4 vCPUs (Intel Xeon).", "NumPy and SciPy, dipolar sum over the spin density: 7 s on 4 vCPUs (Intel Xeon).", "r²SCAN single point with force-theorem magnetic anisotropy, continued from the converged state, 2 runs (16 atoms, 90 k-points, 720-point k-mesh for the non-self-consistent bands, spin-polarised): 4.9 to 5.2 min each on 4 vCPUs (Intel Xeon).", "Together these used 43 vCPU-minutes."]}}